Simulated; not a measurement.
{"formula": "Sr3Bi2O", "space_group": "Pbam", "property": "band gap", "method": {"name": "HSE06, without phonons or spin–orbit coupling, but for the values that name the coupling", "program": "dft", "known_error": "In our tests on 27 semiconductors to which it gave under 1 eV, HSE06 missed the measured gap by 0.2 eV on average."}, "notes": ["HSE06's band edges were sought on its k-mesh, at points where the ground state's bands lie at or near their edges, and where its own levels pointed to a narrower gap. So a place that symmetry doesn't fix is usually taken from those bands, and is only rough.", "The change that spin–orbit coupling makes to the gap is from HSE06 made self-consistent with it.", "The gap with the coupling is the one to compare with measurement.", "In our tests on 16 gaps under 4 eV, HSE06 with the coupling was 0.2 eV narrower than measured on average, and it can be 1 eV narrower in an ionic crystal.", "Coordinates of k are in the reciprocal axes of the conventional cell."], "caution": "Some of these results are doubtful; see the notes after them.", "structure": {"cell": {"a": 12.034, "b": 12.451, "c": 4.868}, "sites": [["Sr", "4g", 0.0328, 0.1689, 0], ["Sr", "4g", 0.1786, 0.5222, 0], ["Sr", "4h", 0.2464, 0.7339, 0.5], ["Bi", "4h", 0.0106, 0.378, 0.5], ["Bi", "4h", 0.1216, 0.9693, 0.5], ["O", "4g", 0.2281, 0.1899, 0]], "relaxed_in": "r²SCAN+rVV10", "starting_structure": "a guess, made by putting other elements into a known structure and scaling its cell"}, "values": {"band_gap_eV": 0.16, "gap_type": "indirect", "valence_top_at": "Γ", "conduction_bottom_at": "near k = (0.26, 0.45, 0.02)", "least_direct_gap_eV": 0.33, "least_direct_gap_at": "near k = (0.03, 0.44, 0)", "band_gap_with_spin_orbit_eV": 0.08, "least_direct_gap_with_spin_orbit_eV": 0.29}, "ground_state": {"method": "r²SCAN+rVV10", "program": "dft", "energy_above_hull_meV_per_atom": 74, "band_gap_eV": 0.0, "band_gap_with_spin_orbit_eV": 0.0, "magnetic_order": "none"}, "notes_on_the_results": {"notes": ["At their nearest, the two edges' k-points lie 0.27 Å⁻¹ apart.", "In so narrow a gap the coupling may have inverted the bands, which this calculation doesn't check.", "The remaining notes are on the crystal's structure and ground state.", "Another structure of this formula, one from Alexandria in space group Cmcm, lies 32 meV per atom below the crystal.", "The ground state's bands, in r²SCAN+rVV10, touch or overlap only slightly, and that functional can close a real gap.", "Spin–orbit coupling takes the ground state's density of states at the Fermi level from 0.05 to 0.10 per eV per atom."]}, "run_times": {"this_property": ["HSE06 single point with band energies, 5 runs (24 atoms, 20 k-points): from 40 s (bands at 7 k-points) to 49 s (bands at 5 k-points) on 32 vCPUs (AMD EPYC), summing to 3.7 min.", "HSE06 single point with band energies, 6 runs (24 atoms, 6 k-points): from 34 s (bands at 4 k-points) to 51 s (bands at 10 k-points) on 16 vCPUs (AMD EPYC), summing to 4.2 min.", "HSE06+SOC single point with band energies, 4 runs (24 atoms, 20 k-points): from 7.9 min (bands at 2 k-points) to 26 min (bands at 14 k-points) on 16 vCPUs (Intel Xeon), summing to 66 min.", "Together these used 21 vCPU-hours."]}}